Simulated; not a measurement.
{"film": "amorphous Ga–Zn oxide (Ga:Zn = 1:5)", "defect": "one added H", "method": "Plane-wave PAW DFT in VASP 6.6.1, with the potentials In_d, Ga_d_GW, Zn, O and H, at 450 eV, in a periodic amorphous cell of about 72 metal atoms, made self-consistent at the one k-point (¼, ¼, ¼). Each run begins with a rough one in PBEsol, which in a charged cell gives a BRMIX warning, as it starts from neutral atoms. Every run is a single point at a structure that r²SCAN relaxed in our DFT code, in a cell that a learned potential had quenched. A defect's structure is a minimum from a search about one site. It needn't be the lowest there, nor its charge the stable one. The cell has one defect for about 100 O, and a uniform background cancels any charge. Its O are matched to the perfect film's by the least movement, which also names any vacant site, and a distance from the defect is from the nearest of that site and its H. r²SCAN and LAK are meta-GGAs, and HSE06 is a screened hybrid. A quadrupole coupling, as NMR sees it, is C_Q = eQV_zz/h, where V_zz is the largest principal value in size of the electric field gradient at the nucleus, with the atoms at rest and no spin. η is that tensor's asymmetry, from 0 to 1, and near 1 the sign of C_Q means little. Q is 2.85783 for ²H, −25.58 for ¹⁷O, 772 for ¹¹⁵In, 107 for ⁷¹Ga and 122 for ⁶⁷Zn, in mb (Pyykkö, Mol. Phys. 116, 1328, 2018), the last good to 8%. The cores are frozen, so their polarisation is left out. The atoms described are any H, any hydroxyl's O, the nearest metal to any H on metal and, where electrons are trapped, the nearby metal or pair of metals whose spheres gain most s electrons in r²SCAN. Beside an H, those must also match the metals that hold the electrons in our DFT code. If that leaves no O or no metal, the most changed one is added, which is that within 4 Å whose 1s level the defect moves most, up or down. In, Ga and Zn count as bonded to O within 2.65, 2.35 and 2.5 Å, and to H within 2.45, 2.2 and 2.25, and H to O within 1.3.", "film's_making": "The film is modelled by 7 cubic, periodic and stoichiometric cells of 150 atoms, with no surface and no hydrogen of their own. A learned potential cooled each from a melt, at 30 K/ps from 1,900 to 700 K, at no pressure. Most compositions were cooled more slowly, but those like this one then tend to crystallise. 1 more of this film's cells was dropped for beginning to crystallise. r²SCAN relaxed the cells to zero pressure, though a cube keeps a shear stress of about 1 GPa, and aged them: it put a vacancy (neutral, and +2) or a proton at each O, or a hydride beside each metal atom, relaxed, undid that and relaxed again, and kept any form that was over 0.04 eV lower with no O–O or metal–metal bond. A wider search can still find lower ones. A sputtered or ALD film isn't made so, and its structure may differ.", "known_errors": "Against PySCF's r²SCAN with all electrons in 11 small molecules, the gradients at In, Ga and Zn were on average 10 to 12% too small with the usual potentials, and 2 to 4% with semicore ones, which free the next s and p shells. With either they were about 4% too small at O, and 3% too large at H. In four cells of amorphous InGaZnO₄, semicore potentials raised In's by 10%, Ga's by 9% and Zn's by 4%. No value here is corrected for that. In five defects' cells with the usual potentials, a cutoff of 600 eV or four k-points moved an element's in r²SCAN by under 1% on average. No larger cell was tried, and no second code has repeated a film.", "lab_check": "Against seven measured couplings of Zn, Ga and O in crystalline oxides and hydroxides, r²SCAN's median miss was 20%, which misses our bar of 15%, LAK's 20% and HSE06's 18%. r²SCAN's were 20 to 26% too small at three Ga, 43% at the one Zn, and up to 17% too large at three O. With semicore potentials, which we tried afterwards, its median miss was 18%. We found none at In or H, or in a film.", "series": "Quadrupole couplings: added H atoms in amorphous Ga–Zn oxide (Ga:Zn = 1:5)", "cell": {"name": "cell 3, site 84", "atoms_with_no_defect": "Ga12 Zn60 O78", "side_Å": 12.41, "film's_density_g/cm³": 5.27}, "charge": "+1", "hydrogen_is": "a hydroxyl", "atoms_within_4_Å_of_the_defect_or_described_below,_by_their_numbers_in_this_cell,_xyz_in_Å": "H 150: 0.00 0.00 0.00; O 92: -0.11 -0.78 0.56; Ga 9: 0.36 -2.44 -0.32; Zn 20: 1.00 -0.72 2.30; O 141: -2.51 0.51 -1.07; O 72: 0.72 2.64 0.81; Zn 24: -2.44 -1.31 -0.72; Zn 39: -1.90 -0.73 2.02; O 124: -1.74 1.24 1.91; Zn 23: -2.30 1.96 0.13; O 84: 1.90 -2.11 -1.22; O 115: -1.08 -2.52 -1.45; Zn 34: -0.14 2.21 2.45; O 107: 2.61 -1.40 1.51; Zn 37: 2.57 2.29 0.44; O 87: 3.24 0.81 -1.01; Zn 31: 3.33 -1.03 -0.37; O 125: -2.44 -2.46 1.11; O 129: -0.56 -1.59 3.24; O 100: 0.86 0.82 3.49; O 95: 0.84 -3.66 0.95; Zn 54: 2.55 0.72 -2.84", "nuclei": [{"nucleus": "²H of atom 150", "is": "a hydroxyl's H", "neighbours_(and_how_many_O_each_metal_has)": "nearest O at 0.969 and 2.77 Å; its O has Ga at 1.93 Å (4 O), Zn at 2.07 Å (4 O), Zn at 2.31 Å (5 O)", "C_Q_MHz": {"r²SCAN": 0.294, "LAK": 0.294, "HSE06": 0.295}, "η": {"r²SCAN": 0.04, "LAK": 0.04, "HSE06": 0.04}}, {"nucleus": "¹⁷O of atom 92", "is": "a hydroxyl's O", "neighbours_(and_how_many_O_each_metal_has)": "Ga at 1.93 Å (4 O), Zn at 2.07 Å (4 O), Zn at 2.31 Å (5 O); H at 0.969 Å", "from_the_defect_Å": 0.97, "in_the_perfect_film": "Ga at 1.84 Å (4 O), Zn at 1.94 Å (4 O), Zn at 2.08 Å (5 O), Zn at 2.32 Å (5 O)", "moved_from_there_Å": 0.2, "in_the_perfect_film_in_r²SCAN": {"C_Q_MHz": 4.27, "η": 0.44}, "C_Q_MHz": {"r²SCAN": -6.78, "LAK": -7.03, "HSE06": -6.79}, "η": {"r²SCAN": 0.49, "LAK": 0.46, "HSE06": 0.51}}, {"nucleus": "⁷¹Ga of atom 9", "is": "the most changed metal within 4 Å", "neighbours": "O at 1.82, 1.82, 1.83 and 1.93 Å; nearest metal Zn at 3.04 Å", "from_the_defect_Å": 2.48, "in_the_perfect_film": "O at 1.84, 1.84, 1.86 and 1.86 Å; nearest metal Zn at 2.84 Å", "moved_from_there_Å": 0.09, "in_the_perfect_film_in_r²SCAN": {"C_Q_MHz": 13.6, "η": 0.88}, "C_Q_MHz": {"r²SCAN": 18.5, "LAK": 18.7, "HSE06": 19.3}, "η": {"r²SCAN": 0.74, "LAK": 0.73, "HSE06": 0.74}}], "other_atoms_within_4_Å": {"columns": "the atom (and its neighbours), its distance from the defect in Å, C_Q in MHz in the perfect film in r²SCAN, the same here in r²SCAN, LAK and HSE06, and η here in r²SCAN", "rows": ["Zn 20 (4 O) 2.61 28.3 25.9 26.5 26.5 0.81", "O 141 (Zn3) 2.77 4.81 4.66 4.33 4.84 0.55", "O 72 (Zn3) 2.86 4.74 4.00 3.59 4.17 0.33", "Zn 24 (4 O, was 5 O) 2.86 -32.5 -29.2 -29.4 -30.6 0.99", "Zn 39 (5 O) 2.86 13.7 -16.0 -16.4 -16.6 0.95", "O 124 (GaZn3) 2.86 1.49 1.71 1.69 1.73 0.30", "Zn 23 (4 O) 3.03 27.3 24.2 24.8 24.9 0.58", "O 84 (Ga2Zn) 3.09 4.62 4.62 4.24 4.84 0.49", "O 115 (Ga2Zn) 3.10 4.26 4.82 4.39 5.01 0.74", "Zn 34 (4 O) 3.30 -19.8 -19.1 -19.2 -20.3 0.31", "O 107 (GaZn3) 3.33 -2.32 2.61 2.49 2.68 0.88", "Zn 37 (4 O) 3.47 20.9 21.8 22.3 22.5 0.68", "O 87 (Zn4) 3.49 2.05 2.05 1.83 2.14 0.24", "Zn 31 (4 O) 3.50 -14.3 -13.1 -13.3 -13.7 0.82", "O 125 (GaZn3) 3.64 5.17 5.28 4.95 5.46 0.25", "O 129 (Zn5) 3.65 2.49 2.29 2.16 2.39 0.38", "O 100 (Zn4) 3.69 2.35 2.10 2.02 -2.14 0.93", "O 95 (Ga3) 3.87 6.20 6.04 5.69 6.25 0.38", "Zn 54 (4 O) 3.88 -19.3 -19.0 -19.2 -20.2 0.83"]}, "run_times": ["r²SCAN ground state, with core levels and field gradients, in VASP, 2 runs (150 to 151 atoms): 329 to 756 s each on 16 vCPUs (AMD EPYC, Intel Xeon).", "LAK ground state, with core levels and field gradients, in VASP (151 atoms): 694 s on 16 vCPUs (AMD EPYC).", "HSE06 ground state, with core levels and field gradients, in VASP (151 atoms): 3,018 s on 16 vCPUs (AMD EPYC)."]}